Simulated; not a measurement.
{"formula": "SbO(AsO4)", "space_group": "P2_12_12_1", "property": "lattice thermal conductivity", "of": {"temperature_K": 600}, "method": {"name": "the phonons' Boltzmann equation with three-phonon, four-phonon and isotope scattering, and wave-like tunnelling between branches, on forces from r²SCAN", "program": "The DFT code, phono3py 4.13 and FourPhonon 1.3, with our own scripts for the force constants", "known_error": "In our test of r²SCAN near 300 K on 44 crystals that are bonded in three dimensions, it lay typically 13% above single crystals' measured values and 50% above polycrystals', and one in ten was off by a factor of 2."}, "notes": ["The crystal is taken as perfectly ordered, and any mixing of its elements on one kind of site, as in a solid solution, would usually lower the conductivity, and greatly if their masses differ widely.", "The conductivity is a mean over directions, for the perfect lattice as it is at 0 K, whether or not that survives to this temperature.", "The force constants were fitted to the forces in 70 randomly displaced supercells, with Born charges found by perturbation theory with r²SCAN.", "The strongest bonds set the cubic forces' share, which says little of a loosely held atom.", "The carriers' medians are weighted by the heat that each mode carries, and that of the free path needn't be the product of the other two. These medians follow whichever modes still carry the heat, so more scattering can raise them.", "The carriers' speed along a direction is only its part that way, and the figures that name no direction are of the mean.", "Branches are counted from the lowest at each wavevector.", "The phonons' mesh has 225 wavevectors, and a listed mode's share of the heat is that of all its equivalent wavevectors together. The modes nearest Γ also stand for the longer waves that the mesh misses, so their shares, and those of the lowest frequencies, depend on the mesh. The four-phonon rates are sampled at random, so the lifetime and share of a mode that is scattered mostly that way can be far off.", "Tunnelling between branches is in the conductivity, and is left out of the shares of the heat and of the medians.", "The grains' walls are taken to scatter every phonon. The values by axis within one grain have the bulk crystal's tunnelling.", "An element's sites are numbered in the order in which the structure lists them.", "Wavevectors q are in the reciprocal axes of the conventional cell.", "The values leave out spin–orbit coupling.", "The remaining notes are on the crystal's structure and ground state.", "The gap in r²SCAN is typically 20 to 30% too narrow, by our tests."], "caution": "The crystal's structure or ground state is in some doubt; see the notes after the results.", "values": {"conductivity_W_per_m_K": 2.8, "conductivity_by_axis_W_per_m_K": {"a": 4.3, "b": 1.9, "c": 2.4}, "isotopically_pure_conductivity_W_per_m_K": 2.9, "conductivity_in_100_nm_grains_W_per_m_K": 2.2, "conductivity_by_axis_within_one_100_nm_grain_W_per_m_K": {"a": 3.3, "b": 1.5, "c": 1.9}, "frequency_below_which_heat_is_carried_in_100_nm_grains_cm-1": {"50%": 62, "90%": 170}, "percent_of_heat_by_the_lowest_three_branches_in_100_nm_grains": 60, "lattice_thermal_diffusivity_mm2_per_s": 1.1, "isochoric_heat_capacity_MJ_per_m3_K": 2.6, "heat_carriers": {"median_free_path_nm": 22, "median_speed_km_per_s": 2.8, "median_lifetime_ps": 7.4, "percent_of_heat_capacity_that_carries_half_the_heat": 0.7}, "heat_carriers_along_the_best_direction": {"median_speed_km_per_s": 2.4, "median_lifetime_ps": 7.4, "percent_of_heat_capacity_that_carries_half_the_heat": 0.45}, "heat_carriers_along_the_worst_direction": {"median_speed_km_per_s": 2.2, "median_lifetime_ps": 6.4, "percent_of_heat_capacity_that_carries_half_the_heat": 0.22}, "frequency_below_which_heat_is_carried_cm-1": {"50%": 55, "90%": 140}, "percent_of_heat_by_frequency_cm-1": {"0 to 50": 42, "50 to 75": 29, "75 to 100": 12, "100 to 125": 4, "125 to 150": 3, "150 to 175": 2, "175 to 200": 1, "200 to 225": 1, "over 225": 5}, "percent_of_heat_by_branch": {"1": 26, "2": 29, "3": 11, "4": 14, "5": 2, "6": 1, "7 to 84": 16}, "modes_that_carry_the_most_heat": [{"branch": 2, "at": "q = (0, 1/5, 0)", "equivalent_wavevectors": 2, "frequency_cm-1": 29, "speed_km_per_s": 3.8, "lifetime_ps": 39, "percent_of_heat": 4.1}, {"branch": 2, "at": "q = (1/9, 0, 0)", "equivalent_wavevectors": 2, "frequency_cm-1": 30, "speed_km_per_s": 3.7, "lifetime_ps": 38, "percent_of_heat": 3.9}, {"branch": 2, "at": "q = (0, 0, 1/5)", "equivalent_wavevectors": 2, "frequency_cm-1": 27, "speed_km_per_s": 3.6, "lifetime_ps": 37, "percent_of_heat": 3.4}, {"branch": 1, "at": "q = (1/9, 0, 0)", "equivalent_wavevectors": 2, "frequency_cm-1": 26, "speed_km_per_s": 3.6, "lifetime_ps": 34, "percent_of_heat": 3.3}, {"branch": 2, "at": "q = (1/9, 1/5, 1/5)", "equivalent_wavevectors": 8, "frequency_cm-1": 41, "speed_km_per_s": 3.1, "lifetime_ps": 13, "percent_of_heat": 2.8}, {"branch": 1, "at": "q = (1/9, 1/5, 1/5)", "equivalent_wavevectors": 8, "frequency_cm-1": 35, "speed_km_per_s": 3.2, "lifetime_ps": 12, "percent_of_heat": 2.6}, {"branch": 4, "at": "q = (1/9, 0, 0)", "equivalent_wavevectors": 2, "frequency_cm-1": 49, "speed_km_per_s": 4.4, "lifetime_ps": 17, "percent_of_heat": 2.4}, {"branch": 4, "at": "q = (1/9, 0, 1/5)", "equivalent_wavevectors": 4, "frequency_cm-1": 63, "speed_km_per_s": 4.7, "lifetime_ps": 8.5, "percent_of_heat": 2.3}], "heat_capacity_weighted_anharmonic_linewidth_percent_of_frequency": 3.0, "cubic_forces_at_classical_thermal_displacements_percent_of_harmonic": 20, "four_phonon_percent_of_heat_carrying_phonons_scattering": 19, "tunnelling_percent_of_conductivity": 16}, "structure": {"cell": {"a": 4.923, "b": 8.789, "c": 9.215}, "sites": [["Sb", "4a", 0.1171, 0.152, 0.3972], ["As", "4a", 0.1069, 0.5291, 0.7879], ["O", "4a", 0.0503, 0.5011, 0.9675], ["O", "4a", 0.0797, 0.8243, 0.0283], ["O", "4a", 0.1778, 0.6123, 0.2454], ["O", "4a", 0.1869, 0.0201, 0.8061], ["O", "4a", 0.2226, 0.706, 0.7494]], "relaxed_in": "r²SCAN", "starting_structure": "a calculated one from the Materials Project"}, "ground_state": {"method": "r²SCAN", "program": "dft", "energy_above_hull_meV_per_atom": 0, "magnetic_order": "none"}, "notes_on_the_results": {"notes": ["The conductivity would be 23% higher without four-phonon scattering, and 1% lower in the relaxation-time approximation.", "Our own correction for the longest sound waves, which phono3py's mesh samples poorly, gives 13% of the conductivity.", "Tunnelling isn't calculated again for the mean values without four-phonon scattering, with one isotope of each element and in grains, but is held at 0.44 W/(m K).", "By the fitted force constants, the lowest optical mode at Γ is 33 cm⁻¹, with 40% of its kinetic energy on O (15% on O4), 35% on As and 25% on Sb; and the lowest mode of the waves that double the cell, at q = (0, 1/2, 1/2), is 53 cm⁻¹, with 52% of its kinetic energy on Sb, 27% on O and 21% on As. Under 40 cm⁻¹ the fit can be off by tens of cm⁻¹, and can hide a weak instability.", "A separate calculation of its harmonic spectrum, by frozen waves, found no imaginary mode at its own wavevectors.", "The remaining notes are on the crystal's structure and ground state.", "Only estimates put some other structures of this formula higher, so one may still be lower. They rest partly on a stored DFT result in the DFT code's r²SCAN+rVV10, shifted by a fit to the scale of the DFT code's r²SCAN, and partly on a structure that a learned potential relaxed, and DFT didn't."]}, "run_times": {"this_property": ["Drawing of randomly displaced supercells: 2 s on 4 vCPUs (AMD EPYC).", "r²SCAN single point, 74 runs: from 8 s (84 atoms, 4 k-points) to 50 s (140 atoms, 6 k-points) on 16 vCPUs (AMD EPYC), summing to 24 min.", "r²SCAN DFPT permittivity and Born charges with their ground state (28 atoms, 54 k-points, further k-points of its own for the field's response): 41 s on 16 vCPUs (AMD EPYC).", "phono3py and FourPhonon, phonon Boltzmann transport with three-phonon scattering and randomly sampled four-phonon processes, after a fit of force constants to given forces (28 atoms, 225 three-phonon q-points): 7.9 min on 16 vCPUs (AMD EPYC).", "Together these used 8.8 vCPU-hours."]}}